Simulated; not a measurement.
{"formula": "AgPaSiO5", "space_group": "C2/c", "property": "spin–orbit splittings at the band edges", "method": {"name": "r²SCAN with spin–orbit coupling", "program": "dft", "known_error": "In our tests on 11 semiconductors with no atom heavier than tellurium, r²SCAN's split-off energies were typically 5% under the measured ones (in Carrier and Wei, arXiv:cond-mat/0403409), while its gaps are usually too narrow, and its spin splittings have had only one test against measurement (Sakano et al., arXiv:1205.3005)."}, "notes": ["The bands, and so the gap, were made self-consistent with spin–orbit coupling, with no atom moved.", "The crystal has an inversion, which with time reversal keeps every level twofold, so no band's spins are split.", "Coordinates of k are in the reciprocal axes of the conventional cell.", "The remaining notes are on the crystal's structure and ground state.", "Few compounds of Pa have been made, so a missing competing phase is likelier than usual.", "Where empty 5f levels set the gap, that in r²SCAN can be far narrower than a hybrid functional's, and we haven't tested it against measurement.", "With spin–orbit coupling a gap in r²SCAN is usually too narrow, so it needn't be nearer the real one than the gap without."], "values": {"r²SCAN_gap_without_the_coupling_eV": 2.86, "r²SCAN_gap_with_the_coupling_eV": 2.71, "valence_top_at": "near k = (0.56, 0.11, 0.06)", "conduction_bottom_at": "Γ", "valence_spin_splitting_meV": 0, "valence_spin_splitting_coefficient_α_eV_Å": 0, "conduction_spin_splitting_meV": 0, "conduction_spin_splitting_coefficient_α_eV_Å": 0}, "structure": {"cell": {"a": 7.52, "b": 8.918, "c": 8.167, "beta": 117.95}, "sites": [["Ag", "4e", 0, 0.0793, 0.25], ["Pa", "4c", 0.25, 0.25, 0], ["Si", "4e", 0, 0.42, 0.25], ["O", "4e", 0, 0.831, 0.25], ["O", "8f", 0.0507, 0.3081, 0.1186], ["O", "8f", 0.1927, 0.4736, 0.8755]], "relaxed_in": "r²SCAN", "starting_structure": "a calculated one from the Alexandria database"}, "ground_state": {"method": "r²SCAN", "program": "dft", "energy_above_hull_meV_per_atom": 32, "magnetic_order": "none"}, "notes_on_the_results": {"notes": ["Without the coupling, neither edge is a threefold level that lies clear of the other bands, so no split-off energy is given."]}, "run_times": {"this_property": ["r²SCAN+SOC single point with band energies (16 atoms, 36 k-points, with a search for the band edges over many further k-points): 8 s on 16 vCPUs (AMD EPYC)."]}}